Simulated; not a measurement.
{"formula": "K14In4O13", "space_group": "P2_1/c", "property": "orbital make-up of the electronic states", "method": {"name": "r²SCAN, with Löwdin's projections of the states", "program": "our DFT code", "known_error": "In our tests on 61 crystals, our DFT code and VASP agreed within 0.05 eV on a centre and 1 point on a share nine times in ten, but another choice of orbitals often changes a share by 10 to 60% of itself, and typically moves a centre by 0.1 eV, or by 0.3 for an early metal's d and 0.7 for a metal's p."}, "notes": ["Our DFT code projects the states on free atoms' orbitals, made orthogonal by Löwdin's method, and our own script averages over energy, so counts and shares are approximate.", "A shell's centre is the mean energy of the middle 80% of its filled states, over all its element's atoms, and its marks are the means around their 10% and 90% points. Its count includes its share of the bonds, so a formally empty shell has one too.", "What a shell has below the lowest energy that is counted, as in the 2s bands of N, O and F, is left out, so its count can be short.", "Energies are from the valence-band top, and states are counted down to −12 eV, or −17 for K 3p and In 5s. A shell may have gaps between its marks, so its centre is a mean and needn't be a level. Weight in a distant band can pull a mark far out, and the centre too.", "The shares of the highest filled and the lowest empty state are means over any states that are degenerate with them. Those within 0.3 eV can differ, since a flatter band nearby can outweigh that state.", "These states are calculated without spin–orbit coupling, which would split In 5p.", "The remaining notes are on the crystal's structure and ground state.", "The gap of an oxide of Zn, Cd, In or tetravalent Sn in r²SCAN is often half the real one."], "caution": "Some of these results are doubtful; see the notes after them.", "values": {"filled_shells": {"K 3p": {"electrons_per_atom": 6.0, "centre_eV": -12.62, "lower_mark_eV": -13.0, "upper_mark_eV": -12.2}, "In 5s": {"electrons_per_atom": 0.7, "centre_eV": -4.94, "lower_mark_eV": -15.6, "upper_mark_eV": -2.7}, "In 5p": {"electrons_per_atom": 0.9, "centre_eV": -1.72, "lower_mark_eV": -4.1, "upper_mark_eV": -0.9}, "O 2p": {"electrons_per_atom": 5.2, "centre_eV": -0.76, "lower_mark_eV": -2.5, "upper_mark_eV": -0.1}}, "shares_within_0.3_eV_of_the_valence_band_top_percent": {"O 2p": 94, "the rest": 6}, "shares_within_0.3_eV_of_the_conduction_band_bottom_percent": {"O 2p": 11, "In 5s": 7, "the rest": 81}, "shares_of_the_highest_filled_state_percent": {"O 2p": 95, "the rest": 5}, "shares_of_the_lowest_empty_state_percent": {"O 2p": 8, "In 5s": 6, "the rest": 86}}, "structure": {"cell": {"a": 6.82, "b": 31.302, "c": 6.832, "beta": 119.04}, "sites": [["K", "4e", 0.2087, 0.2181, 0.4453], ["K", "4e", 0.215, 0.6129, 0.9593], ["K", "4e", 0.2248, 0.7256, 0.9405], ["K", "4e", 0.2292, 0.5009, 0.959], ["K", "4e", 0.2485, 0.111, 0.4581], ["K", "4e", 0.3429, 0.5527, 0.5015], ["K", "4e", 0.3641, 0.1574, 0.0041], ["In", "4e", 0.1592, 0.6659, 0.5014], ["In", "4e", 0.172, 0.0552, 0.9993], ["O", "2a", 0, 0, 0], ["O", "4e", 0.031, 0.6043, 0.4966], ["O", "4e", 0.0654, 0.2103, 0.0005], ["O", "4e", 0.1827, 0.6724, 0.214], ["O", "4e", 0.181, 0.057, 0.7064], ["O", "4e", 0.4584, 0.67, 0.7931], ["O", "4e", 0.4712, 0.0575, 0.2883]], "relaxed_in": "r²SCAN", "starting_structure": "a calculated one from the Materials Project"}, "ground_state": {"method": "r²SCAN", "program": "our DFT code", "energy_above_hull_meV_per_atom": 5, "magnetic_order": "none"}, "notes_on_the_results": {"notes": ["The highest energy at which K 3p holds most of the states is −12.08 eV, with no empty range between that and the next filled states.", "The rest of the states lies in shells that aren't named, such as most elements' outer s, or in no orbital, as between the atoms. At the conduction-band bottom it is so large that the named shells are a poor description. Most metals' empty p shells aren't projected on, so their neighbours' counts and shares take in part of that weight."]}, "run_times": {"this_property": ["Our DFT code, r²SCAN single point with density of states (62 atoms, 75 k-points, 300-point k-mesh for the density of states): 12 min on 16 vCPUs (Intel Xeon)."]}}